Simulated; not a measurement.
{"formula": "Y2Sc4In3C3", "space_group": "C2/c", "property": "orbital make-up of the electronic states", "method": {"name": "r²SCAN, with Löwdin's projections of the states", "program": "our DFT code", "known_error": "In our tests on 61 crystals, our DFT code and VASP agreed within 0.05 eV on a centre and 1 point on a share nine times in ten, but another choice of orbitals often changes a share by 10 to 60% of itself, and typically moves a centre by 0.1 eV, or by 0.3 for an early metal's d and 0.7 for a metal's p."}, "notes": ["Our DFT code projects the states on free atoms' orbitals, made orthogonal by Löwdin's method, and our own script averages over energy, so counts and shares are approximate.", "A shell's centre is the mean energy of the middle 80% of its filled states, over all its element's atoms, and its marks are the means around their 10% and 90% points. Its count includes its share of the bonds, so a formally empty shell has one too.", "Energies are from the Fermi level, and states are counted down to −17 eV. A shell may have gaps between its marks, so its centre is a mean and needn't be a level. Weight in a distant band can pull a mark far out, and the centre too.", "Densities of states are of both spins, and are converged to about 5%, except beside narrow peaks and in dips. Those at the Fermi level are averaged over about 0.1 eV, so beside a steep edge they take in its tail.", "The rest of the states lies in shells that aren't named, such as most elements' outer s, or in no orbital, as between the atoms. Most metals' empty p shells aren't projected on, so their neighbours' counts and shares take in part of that weight.", "The d shells of Y and Sc are wide enough to take in part of the neighbours' states, so their weight in the filled states and at the Fermi level can be too high.", "These states are calculated without spin–orbit coupling, which would split In 5p."], "values": {"filled_shells": {"Y 4d": {"electrons_per_atom": 1.9, "centre_eV": null, "lower_mark_eV": null, "upper_mark_eV": -0.4}, "Sc 3d": {"electrons_per_atom": 1.7, "centre_eV": null, "lower_mark_eV": null, "upper_mark_eV": -0.2}, "In 5s": {"electrons_per_atom": 1.2, "centre_eV": -5.32, "lower_mark_eV": -7.7, "upper_mark_eV": -2.1}, "In 5p": {"electrons_per_atom": 2.4, "centre_eV": null, "lower_mark_eV": null, "upper_mark_eV": -0.2}, "C 2p": {"electrons_per_atom": 3.5, "centre_eV": -1.9, "lower_mark_eV": -3.0, "upper_mark_eV": -1.1}}, "states_at_the_fermi_level_per_eV_per_atom": 0.5, "mean_states_per_eV_per_atom_in_ranges_from_the_fermi_level": {"−1.5 to 0 eV": 0.67, "−0.3 to 0 eV": 0.75, "0 to 0.3 eV": 0.37, "0 to 1.5 eV": 0.38}, "shares_at_the_fermi_level_percent": {"In 5p": 37, "Sc 3d": 35, "Y 4d": 13, "C 2p": 5, "In 5s": 4, "the rest": 5}, "states_at_the_fermi_level_per_eV_per_atom_of_its_element": {"Y 4d": 0.4, "Sc 3d": 0.53, "In 5s": 0.075, "In 5p": 0.73, "C 2p": 0.11}}, "structure": {"cell": {"a": 10.327, "b": 5.967, "c": 15.694, "beta": 102.72}, "sites": [["Y", "8f", 0.0491, 0.0819, 0.9025], ["Sc", "8f", 0.1085, 0.4128, 0.0751], ["Sc", "8f", 0.2269, 0.4186, 0.4249], ["In", "4e", 0, 0.4822, 0.25], ["In", "8f", 0.2179, 0.1346, 0.2499], ["C", "4c", 0.25, 0.25, 0], ["C", "8f", 0.085, 0.255, 0.4999]], "relaxed_in": "r²SCAN", "starting_structure": "a calculated one from the Open Quantum Materials Database"}, "ground_state": {"method": "r²SCAN", "program": "our DFT code", "energy_above_hull_meV_per_atom": 41, "magnetic_order": "none"}, "notes_on_the_results": {"notes": ["Part of Y 4d lies far down, among the s bands, which pull its lower mark down to −7.9 eV, and can pull its centre too, which comes out at −2.30 eV, so neither is given as a value.", "Part of Sc 3d lies far down, among the s bands, which pull its lower mark down to −6.6 eV, and can pull its centre too, which comes out at −1.84 eV, so neither is given as a value.", "Part of In 5p lies far down, among the s bands, which pull its lower mark down to −6.1 eV, and can pull its centre too, which comes out at −2.07 eV, so neither is given as a value.", "Within 1.5 eV of the Fermi level the density of states, per eV and atom and averaged over about 0.1 eV, is highest (1.40) at −1.25 eV. It stays above half of that from −1.98 to −1.12 eV, which reaches beyond those 1.5 eV. Within 1.5 eV of the Fermi level it is lowest (0.28) at +0.70 eV."]}, "run_times": {"this_property": ["Our DFT code, r²SCAN single point with density of states (24 atoms, 7×7×7 k-mesh, 13×13×13 k-mesh for the density of states): 4.5 min on 16 vCPUs (AMD EPYC)."]}}